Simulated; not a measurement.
{"formula": "Ge8Te7Se", "space_group": "R3m", "property": "surface energy and band edges", "of": {"face": "(1 0 -1 1)", "terminations": ["3 Ge (out of 4 Ge), with Te3Se at 1.54 Å beneath it as cut", "Ge (out of 4 Ge), with 4 Te at 1.79 Å beneath it as cut"]}, "method": {"name": "r²SCAN+rVV10 on a slab", "program": "dft"}, "notes": ["The cut shares one plane's atoms unevenly between the two sides, and a face that ends in a whole plane can have very different values.", "The cut breaks 14.3 Ge–Te (2.80 to 3.21 Å) bonds per nm², besides 3.2 Ge–Te (3.33 Å) and 1.6 Ge–Se (3.30 Å) contacts, for the two new faces together.", "The slab's two sides differ, so its energy and stress are their means, and any pair of numbers is in the order of the terminations.", "The slab is bare and stoichiometric. A learned potential (PET-OMat) chose its cut.", "The values leave out spin–orbit coupling."], "caution": "Some of these results are doubtful; see the notes after them.", "values": {"mean_surface_energy_J_per_m2": null, "ionisation_energy_eV": null, "electron_affinity_eV": null}, "structure": {"cell": {"a": 8.284, "c": 21.624}, "sites": [["Ge", "3a", 0, 0, 0], ["Ge", "3a", 0, 0, 0.4993], ["Ge", "9b", 0.1585, 0.8415, 0.8318], ["Ge", "9b", 0.1654, 0.8346, 0.334], ["Te", "3a", 0, 0, 0.2663], ["Te", "9b", 0.1665, 0.8335, 0.0991], ["Te", "9b", 0.1666, 0.8334, 0.5991], ["Se", "3a", 0, 0, 0.7716]], "relaxed_in": "r²SCAN+rVV10", "starting_structure": "an ordered model of a disordered alloy, made by putting other elements into a structure from the Materials Project or the Crystallography Open Database and relaxing it with the learned potential PET-OMat", "slab": {"atoms": 48, "thickness_A": 20.4, "surface_cell": {"a": 8.28, "b": 8.65, "gamma": 118.6}}}, "ground_state": {"method": "r²SCAN+rVV10", "program": "dft", "energy_above_hull_meV_per_atom": 37, "magnetic_order": "none"}, "notes_on_the_results": {"notes": ["As cut, the slab seems to have an electric field inside, from a polar cut or from charge that passes between its sides, and it wasn't relaxed. Another termination of this face needn't have one. Such a field tilts a slab's levels, and makes its energy depend on its thickness. So its figures are unreliable, and none is given as a value.", "The remaining notes are on the crystal's structure and ground state.", "In r²SCAN+rVV10, a gap as narrow as this crystal's is often half the real one, or less."], "on_the_method": {"known_error": "None applies, since it gives no value."}}, "run_times": {"this_property": ["The learned potential PET-OMat, first guess at the structure, which DFT may not use (16 atoms): 11 s on 4 vCPUs (Intel Xeon).", "The learned potential PET-OMat, screening and relaxations of candidate slabs, 6 runs (at most 128 atoms): from 51 s (1 face) to 4.7 min (12 faces) on 16 vCPUs, summing to 10 min.", "r²SCAN+rVV10 single point, 27 runs: from 20 s (48 atoms, 4 k-points, cell with vacuum) to 6.2 min (80 atoms, 35 k-points, cell with vacuum) on 16 vCPUs (AMD EPYC), summing to 39 min.", "r²SCAN+rVV10 single point, 7 runs (16 atoms): from 35 s (80 k-points) to 3.5 min (441 k-points) on 4 vCPUs, summing to 9.7 min.", "r²SCAN+rVV10 relaxation in a fixed cell, 3 runs (6 k-points, cell with vacuum): from 55 s (48 atoms, 5 steps) to 2.5 min (80 atoms, 6 steps) on 16 vCPUs (AMD EPYC), summing to 5.5 min.", "r²SCAN+rVV10 relaxation in a fixed cell (48 atoms, 6 k-points, cell with vacuum, 5 steps): 5 s on one H100 GPU.", "r²SCAN+rVV10 single point with band energies, 2 runs (80 atoms, 12 k-points, bands at 17 k-points, cell with vacuum): 4.4 to 4.5 min each on 16 vCPUs (AMD EPYC).", "r²SCAN+rVV10 single point with band energies, 2 runs (16 atoms, bands at 1 k-point): 18 s (50 k-points) and 22 s (4×4×4 k-mesh) on 4 vCPUs (AMD EPYC).", "HSE06 single point with band energies (16 atoms, 50 k-points, bands at 3 k-points): 1.8 min on 16 vCPUs (AMD EPYC).", "HSE06 single point, 2 runs (48 atoms, 4 k-points, cell with vacuum): 31 to 33 min each on 32 vCPUs (AMD EPYC).", "Together these used 52 vCPU-hours and 5 s of an H100.", "These runs were for 12 cuts of its faces together."]}}